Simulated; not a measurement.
{"formula": "Sr3Si2As4", "space_group": "C2/c", "property": "spin–orbit splittings at the band edges", "method": {"name": "r²SCAN with spin–orbit coupling", "program": "dft", "known_error": "In our tests on 11 semiconductors with no atom heavier than tellurium, r²SCAN's split-off energies were typically 5% under the measured ones (in Carrier and Wei, arXiv:cond-mat/0403409), while its gaps are usually too narrow, and its spin splittings have had only one test against measurement (Sakano et al., arXiv:1205.3005)."}, "notes": ["The bands, and so the gap, were made self-consistent with spin–orbit coupling, with no atom moved.", "The crystal has an inversion, which with time reversal keeps every level twofold, so no band's spins are split.", "The remaining notes are on the crystal's structure and ground state.", "The gap in r²SCAN+rVV10 is typically 20 to 30% too narrow, by our tests."], "values": {"r²SCAN_gap_without_the_coupling_eV": 1.2, "r²SCAN_gap_with_the_coupling_eV": 1.18, "valence_top_at": "Γ", "conduction_bottom_at": "Γ", "valence_spin_splitting_meV": 0, "valence_spin_splitting_coefficient_α_eV_Å": 0, "conduction_spin_splitting_meV": 0, "conduction_spin_splitting_coefficient_α_eV_Å": 0}, "structure": {"cell": {"a": 9.197, "b": 16.824, "c": 7.373, "beta": 122.49}, "sites": [["Sr", "4e", 0, 0.0582, 0.25], ["Sr", "4e", 0, 0.5655, 0.25], ["Sr", "4e", 0, 0.8136, 0.25], ["Si", "8f", 0.1514, 0.3209, 0.3441], ["As", "8f", 0.245, 0.4334, 0.2523], ["As", "8f", 0.2467, 0.1968, 0.2816]], "relaxed_in": "r²SCAN+rVV10", "starting_structure": "a measured one from the Crystallography Open Database"}, "ground_state": {"method": "r²SCAN+rVV10", "program": "dft", "energy_above_hull_meV_per_atom": 0, "magnetic_order": "none"}, "notes_on_the_results": {"notes": ["Without the coupling, neither edge is a threefold level that lies clear of the other bands, so no split-off energy is given."]}, "run_times": {"this_property": ["r²SCAN single point (18 atoms, 3×3×3 k-mesh): 10 s on 4 vCPUs (AMD EPYC).", "r²SCAN single point (18 atoms, 90 k-points): 10 s on 16 vCPUs (AMD EPYC).", "r²SCAN single point with band energies (18 atoms, 3×3×3 k-mesh, bands at 66 k-points): 15 s on 16 vCPUs (AMD EPYC).", "r²SCAN single point with band energies (18 atoms, 3×3×3 k-mesh, bands at 5 k-points): 11 s on 4 vCPUs (AMD EPYC).", "r²SCAN+SOC single point with band energies (18 atoms, 3×3×3 k-mesh, with a search for the band edges over many further k-points): 17 s on 16 vCPUs (AMD EPYC).", "Together these used 13 vCPU-minutes."]}}